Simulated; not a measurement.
{"formula": "BiGaGeO5", "space_group": "C2/c", "property": "refractive index and optical absorption", "method": {"name": "r²SCAN with spin–orbit coupling, by independent particles, with the shift that would give HSE06's gap without the coupling, and without excitons, local fields or phonons", "program": "dft", "known_error": "In our tests it missed 15 measured gaps of compounds of Tl, Pb or Bi by 0.4 eV on average, mostly too low, and eight refractive indices were 4% too high."}, "notes": ["Each transition is smeared by 0.1 eV, which limits how well an onset is placed.", "The remaining notes are on the crystal's structure and ground state.", "With spin–orbit coupling a gap in r²SCAN is usually too narrow, so it needn't be nearer the real one than the gap without."], "values": {"refractive_index_at_long_wavelengths": 2.14, "electronic_permittivity": 4.58, "refractive_index_at_589_nm": 2.21, "refractive_index_at_589_nm_by_polarisation": {"at 16° from a": 2.18, "at 39° from c": 2.23, "along b": 2.23}, "birefringence_at_long_wavelengths": 0.059, "birefringence_at_589_nm": 0.057, "abbe_number": 20, "onset_of_direct_absorption_at_1_per_μm_eV": 3.81, "onset_above_band_gap_eV": 0.4, "onset_of_direct_absorption_at_10_per_μm_eV": 4.13, "direct_absorption_at_589_nm_per_μm": 0, "efficiency_of_an_ideal_solar_cell_0.5_μm_thick_by_direct_absorption_percent": 0.5}, "structure": {"cell": {"a": 6.681, "b": 9.073, "c": 6.985, "beta": 112.54}, "sites": [["Bi", "4e", 0, 0.3136, 0.25], ["Ga", "4a", 0, 0, 0], ["Ge", "4e", 0, 0.6758, 0.25], ["O", "4e", 0, 0.076, 0.25], ["O", "8f", 0.1097, 0.2107, 0.6069], ["O", "8f", 0.192, 0.4332, 0.9364]], "relaxed_in": "r²SCAN", "starting_structure": "a calculated one from the Alexandria database"}, "ground_state": {"method": "r²SCAN", "program": "dft", "energy_above_hull_meV_per_atom": 39, "magnetic_order": "none"}, "notes_on_the_results": {"notes": ["Every transition is moved up by 0.74 eV, which without the coupling would make the least direct gap 3.84 eV, as in HSE06. The coupling narrows r²SCAN's least direct gap by 0.41 eV, to 2.69 eV, which the shift makes 3.43 eV. It narrows r²SCAN's band gap by 0.40 eV, and the same change turns the 3.82 eV in HSE06 into 3.41 eV.", "Direct absorption that is under 1 per μm, but can still matter in a thick piece, begins at the least direct gap of 3.43 eV.", "Some polarisation reaches 1 per μm at 3.70 eV, and at 3.94 eV all of them do, a spread of 0.24 eV. The first polarisation lies along b and the last at 38° from c, 90° apart.", "Up to 10 eV, the mean ε₂, smoothed, has peaks of 4.1 at 5.1 eV, 4.6 at 6.8 eV and 5.1 at 7.6 eV.", "Without the coupling, by the same functional and shift, absorption would reach 1 per μm at 4.22 eV, which is 0.40 eV above its band gap of 3.82 eV; the spread between polarisations would be 0.27 eV; the index at 589 nm would be 2.16; the Abbe number would be 26.2; a film's efficiency would be 0.0%.", "The remaining notes are on the crystal's structure and ground state.", "Without spin–orbit coupling, a wide gap in r²SCAN of an oxide of Bi is typically within about 10% of the measured edge of absorption."]}, "run_times": {"this_property": ["r²SCAN single point (16 atoms, 48 k-points): 10 s on 4 vCPUs (AMD EPYC).", "HSE06 single point with band energies (16 atoms, 30 k-points, bands at 6 k-points): 23 s on 16 vCPUs (AMD EPYC).", "r²SCAN+SOC single point with band energies (16 atoms, 48 k-points, with a search for the band edges over many further k-points): 12 s on 16 vCPUs (AMD EPYC).", "r²SCAN+SOC single point with independent-particle optics (16 atoms, 84 k-points, 2,268-point k-mesh for the optics, 90 empty bands): 30 min on 32 vCPUs (AMD EPYC).", "r²SCAN single point with independent-particle optics (16 atoms, 84 k-points, 2,268-point k-mesh for the optics, 45 empty bands): 2.8 min on 16 vCPUs (AMD EPYC).", "r²SCAN single point with independent-particle optics (16 atoms, 84 k-points, 45 empty bands): 4.5 min on 4 vCPUs (AMD EPYC).", "Together these used 17 vCPU-hours."]}}